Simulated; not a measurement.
{"series": "Responses to fields and strains: AlN with n Sr on cation sites and n Ti on cation sites, in a cell of 48 formula units, stress-free", "what_changes": "the number n", "about": "These values are gathered from the members' own records, and the series may have further members that aren't given here. A pair of members is compared in the methods that have both. The methods disagree on it if two put it in opposite orders, each by more than any stated margin, and it's otherwise too close to tell if one is within that margin. Signs are counted likewise. A percentage is null where the mean size is within the margin. Agreement between methods doesn't show that they're right.", "quantities": [{"quantity": "the wurtzite phase's static permittivity along c", "methods_and_checks": ["DFT, for one domain at 0 K, from structures that the learned potential PET-MAD proposed. Each functional has its own relaxations. Against measurements, the static permittivity of stress-free cells in r²SCAN+rVV10 had errors of −35 to +15% (9 values) in AlN and its alloys."], "members": [{"member": "n = 0 (Al48N48)", "r²SCAN+rVV10": 9.15, "r²SCAN": 9.17, "PBEsol": 9.79, "LDA": 9.53, "HSE06": 9.15}, {"member": "n = 2 (Al44Sr2Ti2N48)", "r²SCAN+rVV10": 10.78, "r²SCAN": 10.8, "PBEsol": 11.46, "LDA": 11.21, "HSE06": 10.7}, {"member": "n = 4 (Al40Sr4Ti4N48)", "r²SCAN+rVV10": 12.02, "r²SCAN": 12.09, "PBEsol": 12.88, "LDA": 12.59, "HSE06": 11.95}, {"member": "n = 6 (Al36Sr6Ti6N48)", "r²SCAN+rVV10": 11.9, "r²SCAN": 11.96, "PBEsol": 12.81, "LDA": 12.56, "HSE06": 11.77}, {"member": "n = 8 (Al32Sr8Ti8N48)", "note": "No value in r²SCAN+rVV10. It had 1 of its 24 columns turn over."}, {"member": "n = 12 (Al24Sr12Ti12N48)", "r²SCAN+rVV10": 14.76, "r²SCAN": 14.64, "PBEsol": 16.12, "LDA": 16.45, "HSE06": 14.56}], "agreement": {"margin": 0.05, "all methods": {"on_each_member's_sign": {"agree": 5, "disagree": 0}, "on_each_pair's_order": {"agree": 9, "disagree": 0, "too_close_to_tell": 1}}, "r²SCAN against r²SCAN+rVV10": {"on_each_member's_sign": {"agree": 5, "disagree": 0}, "on_each_pair's_order": {"agree": 10, "disagree": 0}, "mean_difference": 0.01, "mean_absolute_difference_as_percent_of_the_mean_size": 0.5, "mean_absolute_difference_in_changes_between_members_as_percent_of_their_mean_size": 3.4}, "PBEsol against r²SCAN+rVV10": {"on_each_member's_sign": {"agree": 5, "disagree": 0}, "on_each_pair's_order": {"agree": 10, "disagree": 0}, "mean_difference": 0.89, "mean_absolute_difference_as_percent_of_the_mean_size": 7.6, "mean_absolute_difference_in_changes_between_members_as_percent_of_their_mean_size": 13.4}, "LDA against r²SCAN+rVV10": {"on_each_member's_sign": {"agree": 5, "disagree": 0}, "on_each_pair's_order": {"agree": 9, "disagree": 0, "too_close_to_tell": 1}, "mean_difference": 0.746, "mean_absolute_difference_as_percent_of_the_mean_size": 6.4, "mean_absolute_difference_in_changes_between_members_as_percent_of_their_mean_size": 22.9}, "HSE06 against r²SCAN+rVV10": {"on_each_member's_sign": {"agree": 5, "disagree": 0}, "on_each_pair's_order": {"agree": 10, "disagree": 0}, "mean_difference": -0.096, "mean_absolute_difference_as_percent_of_the_mean_size": 0.8, "mean_absolute_difference_in_changes_between_members_as_percent_of_their_mean_size": 3.7}}}, {"quantity": "the wurtzite phase's e33, in C/m²", "methods_and_checks": ["DFT, for one domain at 0 K, from structures that the learned potential PET-MAD proposed. Each functional has its own relaxations. Against measurements, the constants e of stress-free cells in r²SCAN+rVV10 had errors of −13 to +24% (14 values) in AlN and its alloys."], "members": [{"member": "n = 0 (Al48N48)", "r²SCAN+rVV10": 1.51, "r²SCAN": 1.46, "PBEsol": 1.59, "LDA": 1.64, "HSE06": 1.53}, {"member": "n = 2 (Al44Sr2Ti2N48)", "r²SCAN+rVV10": 1.63, "r²SCAN": 1.58, "PBEsol": 1.7, "LDA": 1.78, "HSE06": 1.64}, {"member": "n = 4 (Al40Sr4Ti4N48)", "r²SCAN+rVV10": 1.49, "r²SCAN": 1.43, "PBEsol": 1.6, "LDA": 1.68, "HSE06": 1.48}, {"member": "n = 6 (Al36Sr6Ti6N48)", "r²SCAN+rVV10": 1.27, "r²SCAN": 1.21, "PBEsol": 1.37, "LDA": 1.44, "HSE06": 1.25}, {"member": "n = 8 (Al32Sr8Ti8N48)", "note": "No value in r²SCAN+rVV10. It had 1 of its 24 columns turn over."}, {"member": "n = 12 (Al24Sr12Ti12N48)", "r²SCAN+rVV10": 1.5, "r²SCAN": 1.4, "PBEsol": 1.7, "LDA": 1.96, "HSE06": 1.43}], "agreement": {"margin": 0.015, "all methods": {"on_each_member's_sign": {"agree": 5, "disagree": 0}, "on_each_pair's_order": {"agree": 6, "disagree": 4}}, "r²SCAN against r²SCAN+rVV10": {"on_each_member's_sign": {"agree": 5, "disagree": 0}, "on_each_pair's_order": {"agree": 8, "disagree": 0, "too_close_to_tell": 2}, "mean_difference": -0.064, "mean_absolute_difference_as_percent_of_the_mean_size": 4.3, "mean_absolute_difference_in_changes_between_members_as_percent_of_their_mean_size": 14.9}, "PBEsol against r²SCAN+rVV10": {"on_each_member's_sign": {"agree": 5, "disagree": 0}, "on_each_pair's_order": {"agree": 6, "disagree": 0, "too_close_to_tell": 4}, "mean_difference": 0.112, "mean_absolute_difference_as_percent_of_the_mean_size": 7.6, "mean_absolute_difference_in_changes_between_members_as_percent_of_their_mean_size": 39.2}, "LDA against r²SCAN+rVV10": {"on_each_member's_sign": {"agree": 5, "disagree": 0}, "on_each_pair's_order": {"agree": 6, "disagree": 2, "too_close_to_tell": 2}, "mean_difference": 0.22, "mean_absolute_difference_as_percent_of_the_mean_size": 14.9, "mean_absolute_difference_in_changes_between_members_as_percent_of_their_mean_size": 94.6}, "HSE06 against r²SCAN+rVV10": {"on_each_member's_sign": {"agree": 5, "disagree": 0}, "on_each_pair's_order": {"agree": 8, "disagree": 0, "too_close_to_tell": 2}, "mean_difference": -0.014, "mean_absolute_difference_as_percent_of_the_mean_size": 1.8, "mean_absolute_difference_in_changes_between_members_as_percent_of_their_mean_size": 28.4}}}, {"quantity": "the wurtzite phase's d33 with its plane clamped, in pm/V", "methods_and_checks": ["DFT, for one domain at 0 K, from structures that the learned potential PET-MAD proposed. Each functional has its own relaxations. Against measurements, the constants d of stress-free cells in r²SCAN+rVV10 had errors of −22 to +28% (9 values) in AlN and its alloys."], "members": [{"member": "n = 0 (Al48N48)", "r²SCAN+rVV10": 3.92, "r²SCAN": 3.81, "PBEsol": 4.48, "LDA": 4.43, "HSE06": 4.02}, {"member": "n = 2 (Al44Sr2Ti2N48)", "r²SCAN+rVV10": 4.89, "r²SCAN": 4.75, "PBEsol": 5.54, "LDA": 5.54, "HSE06": 4.93}, {"member": "n = 4 (Al40Sr4Ti4N48)", "r²SCAN+rVV10": 4.94, "r²SCAN": 4.76, "PBEsol": 5.78, "LDA": 5.8, "HSE06": 4.95}, {"member": "n = 6 (Al36Sr6Ti6N48)", "r²SCAN+rVV10": 4.52, "r²SCAN": 4.34, "PBEsol": 5.31, "LDA": 5.33, "HSE06": 4.5}, {"member": "n = 8 (Al32Sr8Ti8N48)", "note": "No value in r²SCAN+rVV10. It had 1 of its 24 columns turn over."}, {"member": "n = 12 (Al24Sr12Ti12N48)", "r²SCAN+rVV10": 7.65, "r²SCAN": 7.12, "PBEsol": 9.55, "LDA": 10.87, "HSE06": 7.22}], "agreement": {"margin": 0.05, "all methods": {"on_each_member's_sign": {"agree": 5, "disagree": 0}, "on_each_pair's_order": {"agree": 9, "disagree": 0, "too_close_to_tell": 1}}, "r²SCAN against r²SCAN+rVV10": {"on_each_member's_sign": {"agree": 5, "disagree": 0}, "on_each_pair's_order": {"agree": 9, "disagree": 0, "too_close_to_tell": 1}, "mean_difference": -0.228, "mean_absolute_difference_as_percent_of_the_mean_size": 4.4, "mean_absolute_difference_in_changes_between_members_as_percent_of_their_mean_size": 11.2}, "PBEsol against r²SCAN+rVV10": {"on_each_member's_sign": {"agree": 5, "disagree": 0}, "on_each_pair's_order": {"agree": 9, "disagree": 0, "too_close_to_tell": 1}, "mean_difference": 0.948, "mean_absolute_difference_as_percent_of_the_mean_size": 18.3, "mean_absolute_difference_in_changes_between_members_as_percent_of_their_mean_size": 36.4}, "LDA against r²SCAN+rVV10": {"on_each_member's_sign": {"agree": 5, "disagree": 0}, "on_each_pair's_order": {"agree": 9, "disagree": 0, "too_close_to_tell": 1}, "mean_difference": 1.21, "mean_absolute_difference_as_percent_of_the_mean_size": 23.3, "mean_absolute_difference_in_changes_between_members_as_percent_of_their_mean_size": 71.4}, "HSE06 against r²SCAN+rVV10": {"on_each_member's_sign": {"agree": 5, "disagree": 0}, "on_each_pair's_order": {"agree": 9, "disagree": 0, "too_close_to_tell": 1}, "mean_difference": -0.06, "mean_absolute_difference_as_percent_of_the_mean_size": 2.3, "mean_absolute_difference_in_changes_between_members_as_percent_of_their_mean_size": 14.2}}}, {"quantity": "the wurtzite phase's thickness coupling kt², in %", "methods_and_checks": ["DFT, for one domain at 0 K, from structures that the learned potential PET-MAD proposed. Each functional has its own relaxations. Against measurements, the coupling of stress-free cells in r²SCAN+rVV10 had errors of −4 to +94% (7 values) in AlN and its alloys."], "members": [{"member": "n = 0 (Al48N48)", "r²SCAN+rVV10": 6.8, "r²SCAN": 6.4, "PBEsol": 7.6, "LDA": 7.9, "HSE06": 7.1}, {"member": "n = 2 (Al44Sr2Ti2N48)", "r²SCAN+rVV10": 7.7, "r²SCAN": 7.3, "PBEsol": 8.5, "LDA": 9.0, "HSE06": 7.9}, {"member": "n = 4 (Al40Sr4Ti4N48)", "r²SCAN+rVV10": 6.5, "r²SCAN": 6.0, "PBEsol": 7.5, "LDA": 8.0, "HSE06": 6.5}, {"member": "n = 6 (Al36Sr6Ti6N48)", "r²SCAN+rVV10": 5.2, "r²SCAN": 4.7, "PBEsol": 6.0, "LDA": 6.5, "HSE06": 5.1}, {"member": "n = 8 (Al32Sr8Ti8N48)", "note": "No value in r²SCAN+rVV10. It had 1 of its 24 columns turn over."}, {"member": "n = 12 (Al24Sr12Ti12N48)", "r²SCAN+rVV10": 8.1, "r²SCAN": 7.1, "PBEsol": 10.2, "LDA": 12.7, "HSE06": 7.4}], "agreement": {"margin": 0.15, "all methods": {"on_each_member's_sign": {"agree": 5, "disagree": 0}, "on_each_pair's_order": {"agree": 8, "disagree": 1, "too_close_to_tell": 1}}, "r²SCAN against r²SCAN+rVV10": {"on_each_member's_sign": {"agree": 5, "disagree": 0}, "on_each_pair's_order": {"agree": 9, "disagree": 1}, "mean_difference": -0.56, "mean_absolute_difference_as_percent_of_the_mean_size": 8.2, "mean_absolute_difference_in_changes_between_members_as_percent_of_their_mean_size": 18.6}, "PBEsol against r²SCAN+rVV10": {"on_each_member's_sign": {"agree": 5, "disagree": 0}, "on_each_pair's_order": {"agree": 9, "disagree": 0, "too_close_to_tell": 1}, "mean_difference": 1.1, "mean_absolute_difference_as_percent_of_the_mean_size": 16.0, "mean_absolute_difference_in_changes_between_members_as_percent_of_their_mean_size": 40.0}, "LDA against r²SCAN+rVV10": {"on_each_member's_sign": {"agree": 5, "disagree": 0}, "on_each_pair's_order": {"agree": 9, "disagree": 0, "too_close_to_tell": 1}, "mean_difference": 1.96, "mean_absolute_difference_as_percent_of_the_mean_size": 28.6, "mean_absolute_difference_in_changes_between_members_as_percent_of_their_mean_size": 102.9}, "HSE06 against r²SCAN+rVV10": {"on_each_member's_sign": {"agree": 5, "disagree": 0}, "on_each_pair's_order": {"agree": 9, "disagree": 1}, "mean_difference": -0.06, "mean_absolute_difference_as_percent_of_the_mean_size": 3.8, "mean_absolute_difference_in_changes_between_members_as_percent_of_their_mean_size": 32.9}}}, {"quantity": "the wurtzite phase's C33, in GPa", "methods_and_checks": ["DFT, for one domain at 0 K, from structures that the learned potential PET-MAD proposed. Each functional has its own relaxations. Against measurements, the stiffness of stress-free cells in r²SCAN+rVV10 had errors of −16 to +14% (19 values) in AlN and its alloys."], "members": [{"member": "n = 0 (Al48N48)", "r²SCAN+rVV10": 384.0, "r²SCAN": 384.0, "PBEsol": 354.0, "LDA": 371.0, "HSE06": 381.0}, {"member": "n = 2 (Al44Sr2Ti2N48)", "r²SCAN+rVV10": 334.0, "r²SCAN": 334.0, "PBEsol": 308.0, "LDA": 321.0, "HSE06": 332.0}, {"member": "n = 4 (Al40Sr4Ti4N48)", "r²SCAN+rVV10": 301.0, "r²SCAN": 301.0, "PBEsol": 277.0, "LDA": 289.0, "HSE06": 300.0}, {"member": "n = 6 (Al36Sr6Ti6N48)", "r²SCAN+rVV10": 280.0, "r²SCAN": 279.0, "PBEsol": 259.0, "LDA": 271.0, "HSE06": 279.0}, {"member": "n = 8 (Al32Sr8Ti8N48)", "note": "No value in r²SCAN+rVV10. It had 1 of its 24 columns turn over."}, {"member": "n = 12 (Al24Sr12Ti12N48)", "r²SCAN+rVV10": 196.0, "r²SCAN": 197.0, "PBEsol": 179.0, "LDA": 180.0, "HSE06": 198.0}], "agreement": {"margin": 1.5, "all methods": {"on_each_member's_sign": {"agree": 5, "disagree": 0}, "on_each_pair's_order": {"agree": 10, "disagree": 0}}, "r²SCAN against r²SCAN+rVV10": {"on_each_member's_sign": {"agree": 5, "disagree": 0}, "on_each_pair's_order": {"agree": 10, "disagree": 0}, "mean_difference": 0.0, "mean_absolute_difference_as_percent_of_the_mean_size": 0.1, "mean_absolute_difference_in_changes_between_members_as_percent_of_their_mean_size": 0.9}, "PBEsol against r²SCAN+rVV10": {"on_each_member's_sign": {"agree": 5, "disagree": 0}, "on_each_pair's_order": {"agree": 10, "disagree": 0}, "mean_difference": -23.6, "mean_absolute_difference_as_percent_of_the_mean_size": 7.9, "mean_absolute_difference_in_changes_between_members_as_percent_of_their_mean_size": 7.2}, "LDA against r²SCAN+rVV10": {"on_each_member's_sign": {"agree": 5, "disagree": 0}, "on_each_pair's_order": {"agree": 10, "disagree": 0}, "mean_difference": -12.6, "mean_absolute_difference_as_percent_of_the_mean_size": 4.2, "mean_absolute_difference_in_changes_between_members_as_percent_of_their_mean_size": 3.5}, "HSE06 against r²SCAN+rVV10": {"on_each_member's_sign": {"agree": 5, "disagree": 0}, "on_each_pair's_order": {"agree": 10, "disagree": 0}, "mean_difference": -1.0, "mean_absolute_difference_as_percent_of_the_mean_size": 0.6, "mean_absolute_difference_in_changes_between_members_as_percent_of_their_mean_size": 2.6}}}]}